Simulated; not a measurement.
{"formula": "Ca2AlTaO6", "space_group": "P2_1/c", "property": "permittivity and refractive index", "units": {}, "notes": ["The starting structure is a calculated one from the Open Quantum Materials Database, with 20 atoms in the primitive cell.", "A method without structure_from relaxed the crystal itself. Its time sums all of its runs on this crystal, with any search of magnetic orders. A method with structure_from starts from that ground state, whose runs its time leaves out, and so does one with relaxed_again_from, which then relaxes the crystal by its own method. Runs on elements and free atoms, which many crystals share, are mostly left out too. Machines differ, so like runs' times can differ severalfold. K-points are counted before symmetry."], "notes_on_several_methods": [{"methods": ["B3LYP", "HSE06", "HSE06+D3", "HSEsol", "PBE0", "r²SCAN0", "r²SCANh"], "note": "The force constants come from a coarser k-mesh than usual, and are corrected by the change that r²SCAN shows between the two."}, {"methods": ["B3LYP", "HSE06", "HSE06+D3", "HSEsol", "PBE0", "r²SCAN0", "r²SCANh"], "note": "Those differ slightly, which adds to the error of any difference between the runs, and can by itself fail a check."}], "caution": "Some of these results are doubtful; see the notes after them.", "calculated": {"the local density approximation": [{"method": "LDA", "program": "our DFT code", "structure_from": "LDA", "calculation": "the dielectric response", "qualified_as": {"refractive index": "of the electrons alone, at long wavelengths", "birefringence": "of the electrons alone, at long wavelengths; in size"}, "values": {"static permittivity": 20.3, "electronic permittivity": 4.37, "refractive index": 2.09, "birefringence": 0.0195}, "details": {"static permittivity": "a mean over directions, with 19.5 along a, 20.2 across it in the plane of a and b, and 21.2 normal to that of the calculated P2_1/c cell", "electronic permittivity": "a mean over directions, with 4.38 along a, 4.37 across it in the plane of a and b, and 4.35 normal to that of the calculated P2_1/c cell"}, "vCPU_hours": 0.098, "longest_run": "Our DFT code, LDA DFPT Γ-point phonons, permittivity and Born charges with their ground state (20 atoms, 48 k-points, further k-points of its own for the field's response): 22 s on 16 vCPUs (AMD EPYC)"}], "GGAs": [{"method": "BLYP", "program": "our DFT code", "structure_from": "BLYP", "calculation": "the dielectric response", "qualified_as": {"refractive index": "of the electrons alone, at long wavelengths", "birefringence": "of the electrons alone, at long wavelengths; in size"}, "values": {"static permittivity": 26.1, "electronic permittivity": 4.24, "refractive index": 2.06, "birefringence": 0.0169}, "details": {"static permittivity": "a mean over directions, with 24.6 along a, 26.2 across it in the plane of a and b, and 27.6 normal to that of the calculated P2_1/c cell", "electronic permittivity": "a mean over directions, with 4.25 along a, 4.23 across it in the plane of a and b, and 4.22 normal to that of the calculated P2_1/c cell", "refractive index": "a mean over directions, with 2.06 along a, 2.06 across it in the plane of a and b, and 2.05 normal to that of the calculated P2_1/c cell"}, "vCPU_hours": 0.089, "longest_run": "Our DFT code, BLYP DFPT Γ-point phonons, permittivity and Born charges with their ground state (20 atoms, 36 k-points, further k-points of its own for the field's response): 20 s on 16 vCPUs (AMD EPYC)"}, {"method": "PBE", "program": "our DFT code", "structure_from": "PBE", "calculation": "the dielectric response", "qualified_as": {"refractive index": "of the electrons alone, at long wavelengths", "birefringence": "of the electrons alone, at long wavelengths; in size"}, "values": {"static permittivity": 24.2, "electronic permittivity": 4.31, "refractive index": 2.07, "birefringence": 0.0167}, "details": {"static permittivity": "a mean over directions, with 23 along a, 24.5 across it in the plane of a and b, and 25.2 normal to that of the calculated P2_1/c cell", "electronic permittivity": "a mean over directions, with 4.32 along a, 4.3 across it in the plane of a and b, and 4.29 normal to that of the calculated P2_1/c cell", "refractive index": "a mean over directions, with 2.08 along a, 2.07 across it in the plane of a and b, and 2.07 normal to that of the calculated P2_1/c cell"}, "vCPU_hours": 0.36, "longest_run": "Our DFT code, PBE DFPT Γ-point phonons, permittivity and Born charges with their ground state (20 atoms, 36 k-points, 144-point k-mesh for the field's response in a reduced basis): 82 s on 16 vCPUs (AMD EPYC)"}, {"method": "PBEsol", "program": "our DFT code", "structure_from": "PBEsol", "calculation": "the dielectric response", "qualified_as": {"refractive index": "of the electrons alone, at long wavelengths", "birefringence": "of the electrons alone, at long wavelengths; in size"}, "values": {"static permittivity": 22.0, "electronic permittivity": 4.36, "refractive index": 2.09, "birefringence": 0.0179}, "details": {"static permittivity": "a mean over directions, with 21 along a, 22 across it in the plane of a and b, and 22.9 normal to that of the calculated P2_1/c cell", "electronic permittivity": "a mean over directions, with 4.37 along a, 4.36 across it in the plane of a and b, and 4.34 normal to that of the calculated P2_1/c cell", "refractive index": "a mean over directions, with 2.09 along a, 2.09 across it in the plane of a and b, and 2.08 normal to that of the calculated P2_1/c cell"}, "vCPU_hours": 0.089, "longest_run": "Our DFT code, PBEsol DFPT Γ-point phonons, permittivity and Born charges with their ground state (20 atoms, 36 k-points, further k-points of its own for the field's response): 20 s on 16 vCPUs (AMD EPYC)"}, {"method": "revPBE", "program": "our DFT code", "structure_from": "revPBE", "calculation": "the dielectric response", "qualified_as": {"refractive index": "of the electrons alone, at long wavelengths", "birefringence": "of the electrons alone, at long wavelengths; in size"}, "values": {"static permittivity": 26.3, "electronic permittivity": 4.28, "refractive index": 2.07, "birefringence": 0.0158}, "details": {"static permittivity": "a mean over directions, with 24.8 along a, 26.7 across it in the plane of a and b, and 27.4 normal to that of the calculated P2_1/c cell", "electronic permittivity": "a mean over directions, with 4.3 along a, 4.28 across it in the plane of a and b, and 4.27 normal to that of the calculated P2_1/c cell"}, "vCPU_hours": 0.084, "longest_run": "Our DFT code, revPBE DFPT Γ-point phonons, permittivity and Born charges with their ground state (20 atoms, 36 k-points, further k-points of its own for the field's response): 19 s on 16 vCPUs (AMD EPYC)"}, {"method": "RPBE", "program": "our DFT code", "structure_from": "RPBE", "calculation": "the dielectric response", "qualified_as": {"refractive index": "of the electrons alone, at long wavelengths", "birefringence": "of the electrons alone, at long wavelengths; in size"}, "values": {"static permittivity": 27.1, "electronic permittivity": 4.27, "refractive index": 2.07, "birefringence": 0.0155}, "details": {"static permittivity": "a mean over directions, with 25.4 along a, 27.6 across it in the plane of a and b, and 28.3 normal to that of the calculated P2_1/c cell", "electronic permittivity": "a mean over directions, with 4.29 along a, 4.27 across it in the plane of a and b, and 4.26 normal to that of the calculated P2_1/c cell", "refractive index": "a mean over directions, with 2.07 along a, 2.07 across it in the plane of a and b, and 2.06 normal to that of the calculated P2_1/c cell"}, "vCPU_hours": 0.093, "longest_run": "Our DFT code, RPBE DFPT Γ-point phonons, permittivity and Born charges with their ground state (20 atoms, 36 k-points, further k-points of its own for the field's response): 21 s on 16 vCPUs (AMD EPYC)"}], "GGAs with dispersion forces": [{"method": "PBE+D3", "program": "our DFT code", "structure_from": "PBE+D3", "calculation": "the dielectric response", "qualified_as": {"refractive index": "of the electrons alone, at long wavelengths", "birefringence": "of the electrons alone, at long wavelengths; in size"}, "values": {"static permittivity": 22.0, "electronic permittivity": 4.3, "refractive index": 2.07, "birefringence": 0.0171}, "details": {"static permittivity": "a mean over directions, with 20.9 along a, 22.2 across it in the plane of a and b, and 22.7 normal to that of the calculated P2_1/c cell", "electronic permittivity": "a mean over directions, with 4.32 along a, 4.3 across it in the plane of a and b, and 4.29 normal to that of the calculated P2_1/c cell", "refractive index": "a mean over directions, with 2.08 along a, 2.07 across it in the plane of a and b, and 2.07 normal to that of the calculated P2_1/c cell"}, "vCPU_hours": 0.44, "longest_run": "Our DFT code, PBE+D3 DFPT Γ-point phonons, permittivity and Born charges with their ground state (20 atoms, 36 k-points, 144-point k-mesh for the field's response in a reduced basis): 1.7 min on 16 vCPUs (AMD EPYC)"}, {"method": "revPBE+D3", "program": "our DFT code", "structure_from": "revPBE+D3", "calculation": "the dielectric response", "qualified_as": {"refractive index": "of the electrons alone, at long wavelengths", "birefringence": "of the electrons alone, at long wavelengths; in size"}, "values": {"static permittivity": 21.6, "electronic permittivity": 4.28, "refractive index": 2.07, "birefringence": 0.0166}, "details": {"static permittivity": "a mean over directions, with 20.5 along a, 22 across it in the plane of a and b, and 22.3 normal to that of the calculated P2_1/c cell", "electronic permittivity": "a mean over directions, with 4.3 along a, 4.27 across it in the plane of a and b, and 4.26 normal to that of the calculated P2_1/c cell"}, "vCPU_hours": 0.1, "longest_run": "Our DFT code, revPBE+D3 DFPT Γ-point phonons, permittivity and Born charges with their ground state (20 atoms, 36 k-points, further k-points of its own for the field's response): 23 s on 16 vCPUs (AMD EPYC)"}], "meta-GGAs": [{"method": "r²SCAN", "program": "our DFT code", "structure_from": "r²SCAN", "calculation": "the dielectric response", "qualified_as": {"refractive index": "of the electrons alone, at long wavelengths", "birefringence": "of the electrons alone, at long wavelengths; in size"}, "values": {"static permittivity": 21.2, "electronic permittivity": 4.0, "refractive index": 2.0, "birefringence": 0.0143}, "details": {"static permittivity": "a mean over directions, with 20.2 along a, 21.6 across it in the plane of a and b, and 21.9 normal to that of the calculated P2_1/c cell", "electronic permittivity": "a mean over directions, with 4.02 along a, 3.99 across it in the plane of a and b, and 3.99 normal to that of the calculated P2_1/c cell"}, "vCPU_hours": 0.14, "longest_run": "Our DFT code, r²SCAN DFPT Γ-point phonons, permittivity and Born charges with their ground state (20 atoms, 36 k-points, further k-points of its own for the field's response): 32 s on 16 vCPUs (AMD EPYC)"}, {"method": "r²SCAN", "program": "VASP 6.6.1", "structure_from": "r²SCAN", "calculation": "the dielectric response", "qualified_as": {"refractive index": "of the electrons alone, at long wavelengths", "birefringence": "of the electrons alone, at long wavelengths; in size"}, "notes": ["VASP calculated the response to a field from finite fields, and the vibrations at Γ from displacements in r²SCAN, for the crystal as our DFT code relaxed it."], "values": {"static permittivity": 20.9, "electronic permittivity": 3.99, "refractive index": 2.0, "birefringence": 0.014}, "details": {"static permittivity": "a mean over directions, with 19.9 along a, 21.2 across it in the plane of a and b, and 21.4 normal to that of the calculated P2_1/c cell", "electronic permittivity": "a mean over directions, with 4.01 along a, 3.98 across it in the plane of a and b, and 3.98 normal to that of the calculated P2_1/c cell", "refractive index": "a mean over directions, with 2 along a, 2 across it in the plane of a and b, and 1.99 normal to that of the calculated P2_1/c cell"}}, {"method": "r²SCAN", "program": "our DFT code", "structure_from": "r²SCAN+rVV10", "calculation": "the dielectric response", "qualified_as": {"refractive index": "of the electrons alone, at long wavelengths", "birefringence": "of the electrons alone, at long wavelengths; in size"}, "values": {"electronic permittivity": 4.0, "refractive index": 2.0, "birefringence": 0.0145}, "details": {"electronic permittivity": "a mean over directions, with 4.02 along a, 4 across it in the plane of a and b, and 3.99 normal to that of the calculated P2_1/c cell"}, "vCPU_hours": 0.46, "longest_run": "Our DFT code, r²SCAN+rVV10 finite-difference Γ-point phonons with their ground state (20 atoms, 36 k-points): 92 s on 16 vCPUs (Intel Xeon)", "time_is_shared_with": ["r²SCAN+rVV10"]}, {"method": "r²SCAN", "program": "our DFT code", "structure_from": "r²SCAN+D4", "calculation": "the dielectric response", "qualified_as": {"refractive index": "of the electrons alone, at long wavelengths", "birefringence": "of the electrons alone, at long wavelengths; in size"}, "values": {"electronic permittivity": 4.0, "refractive index": 2.0, "birefringence": 0.0146}, "details": {"electronic permittivity": "a mean over directions, with 4.02 along a, 4 across it in the plane of a and b, and 3.99 normal to that of the calculated P2_1/c cell"}, "vCPU_hours": 0.29, "longest_run": "Our DFT code, r²SCAN+D4 finite-difference Γ-point phonons with their ground state (20 atoms, 36 k-points): 55 s on 16 vCPUs (AMD EPYC)", "time_is_shared_with": ["r²SCAN+D4"]}, {"method": "r²SCAN+D3", "program": "our DFT code", "structure_from": "r²SCAN+D3", "calculation": "the dielectric response", "qualified_as": {"refractive index": "of the electrons alone, at long wavelengths", "birefringence": "of the electrons alone, at long wavelengths; in size"}, "values": {"static permittivity": 20.4, "electronic permittivity": 4.0, "refractive index": 2.0, "birefringence": 0.0145}, "details": {"static permittivity": "a mean over directions, with 19.4 along a, 20.8 across it in the plane of a and b, and 20.9 normal to that of the calculated P2_1/c cell", "electronic permittivity": "a mean over directions, with 4.02 along a, 4 across it in the plane of a and b, and 3.99 normal to that of the calculated P2_1/c cell"}, "vCPU_hours": 0.11, "longest_run": "Our DFT code, r²SCAN+D3 DFPT Γ-point phonons, permittivity and Born charges with their ground state (20 atoms, 36 k-points, further k-points of its own for the field's response): 25 s on 16 vCPUs (AMD EPYC)"}, {"method": "r²SCAN+D4", "program": "our DFT code", "structure_from": "r²SCAN+D4", "calculation": "the dielectric response", "values": {"static permittivity": 20.8}, "details": {"static permittivity": "a mean over directions, with 19.8 along a, 21.1 across it in the plane of a and b, and 21.4 normal to that of the calculated P2_1/c cell"}, "vCPU_hours": 0.29, "longest_run": "Our DFT code, r²SCAN+D4 finite-difference Γ-point phonons with their ground state (20 atoms, 36 k-points): 55 s on 16 vCPUs (AMD EPYC)", "time_is_shared_with": ["r²SCAN"]}, {"method": "r²SCAN+rVV10", "program": "our DFT code", "structure_from": "r²SCAN+rVV10", "calculation": "the dielectric response", "values": {"static permittivity": 20.4}, "details": {"static permittivity": "a mean over directions, with 19.4 along a, 20.8 across it in the plane of a and b, and 20.9 normal to that of the calculated P2_1/c cell"}, "vCPU_hours": 0.46, "longest_run": "Our DFT code, r²SCAN+rVV10 finite-difference Γ-point phonons with their ground state (20 atoms, 36 k-points): 92 s on 16 vCPUs (Intel Xeon)", "time_is_shared_with": ["r²SCAN"]}], "hybrid functionals": [{"method": "B3LYP", "program": "our DFT code", "structure_from": "B3LYP", "calculation": "the dielectric response", "qualified_as": {"refractive index": "of the electrons alone, at long wavelengths", "birefringence": "of the electrons alone, at long wavelengths; in size"}, "caution": "Some of these results are doubtful; see the notes after them.", "values": {"static permittivity": 23.4, "electronic permittivity": 3.81, "refractive index": 1.95, "birefringence": 0.0128}, "details": {"static permittivity": "a mean over directions, with 22.1 along a, 23.7 across it in the plane of a and b, and 24.5 normal to that of the calculated P2_1/c cell", "electronic permittivity": "a mean over directions, with 3.82 along a, 3.8 across it in the plane of a and b, and 3.8 normal to that of the calculated P2_1/c cell", "refractive index": "a mean over directions, with 1.96 along a, 1.95 across it in the plane of a and b, and 1.95 normal to that of the calculated P2_1/c cell"}, "vCPU_hours": 6.4, "longest_run": "Our DFT code, B3LYP DFPT Γ-point phonons with their ground state (20 atoms, 18 k-points): 20 min on 16 vCPUs (AMD EPYC)"}, {"method": "HSE06", "program": "our DFT code", "structure_from": "HSE06", "calculation": "the dielectric response", "qualified_as": {"refractive index": "of the electrons alone, at long wavelengths", "birefringence": "of the electrons alone, at long wavelengths; in size"}, "caution": "Some of these results are doubtful; see the notes after them.", "values": {"static permittivity": 21.8, "electronic permittivity": 3.8, "refractive index": 1.95, "birefringence": 0.0119}, "details": {"static permittivity": "a mean over directions, with 20.7 along a, 22.2 across it in the plane of a and b, and 22.5 normal to that of the calculated P2_1/c cell", "electronic permittivity": "a mean over directions, with 3.82 along a, 3.8 across it in the plane of a and b, and 3.8 normal to that of the calculated P2_1/c cell"}, "vCPU_hours": 2.6, "longest_run": "Our DFT code, HSE06 DFPT Γ-point phonons with their ground state (20 atoms, 18 k-points): 5.8 min on 16 vCPUs (AMD EPYC)"}, {"method": "HSE06+D3", "program": "our DFT code", "structure_from": "HSE06+D3", "calculation": "the dielectric response", "qualified_as": {"refractive index": "of the electrons alone, at long wavelengths", "birefringence": "of the electrons alone, at long wavelengths; in size"}, "caution": "Some of these results are doubtful; see the notes after them.", "values": {"static permittivity": 19.4, "electronic permittivity": 3.81, "refractive index": 1.95, "birefringence": 0.0124}, "details": {"static permittivity": "a mean over directions, with 18.5 along a, 19.7 across it in the plane of a and b, and 19.9 normal to that of the calculated P2_1/c cell", "electronic permittivity": "a mean over directions, with 3.83 along a, 3.81 across it in the plane of a and b, and 3.8 normal to that of the calculated P2_1/c cell", "refractive index": "a mean over directions, with 1.96 along a, 1.95 across it in the plane of a and b, and 1.95 normal to that of the calculated P2_1/c cell"}, "vCPU_hours": 3.6, "longest_run": "Our DFT code, HSE06+D3 DFPT Γ-point phonons with their ground state (20 atoms, 24 k-points): 6.7 min on 16 vCPUs (AMD EPYC)"}, {"method": "HSEsol", "program": "our DFT code", "structure_from": "HSEsol", "calculation": "the dielectric response", "qualified_as": {"refractive index": "of the electrons alone, at long wavelengths", "birefringence": "of the electrons alone, at long wavelengths; in size"}, "caution": "Some of these results are doubtful; see the notes after them.", "values": {"static permittivity": 20.3, "electronic permittivity": 3.84, "refractive index": 1.96, "birefringence": 0.0127}, "details": {"static permittivity": "a mean over directions, with 19.4 along a, 20.5 across it in the plane of a and b, and 21.1 normal to that of the calculated P2_1/c cell", "electronic permittivity": "a mean over directions, with 3.85 along a, 3.83 across it in the plane of a and b, and 3.83 normal to that of the calculated P2_1/c cell"}, "vCPU_hours": 6.1, "longest_run": "Our DFT code, HSEsol DFPT Γ-point phonons with their ground state (20 atoms, 24 k-points): 19 min on 16 vCPUs (AMD EPYC)"}, {"method": "PBE0", "program": "our DFT code", "structure_from": "PBE0", "calculation": "the dielectric response", "qualified_as": {"refractive index": "of the electrons alone, at long wavelengths", "birefringence": "of the electrons alone, at long wavelengths; in size"}, "caution": "Some of these results are doubtful; see the notes after them.", "values": {"static permittivity": 21.7, "electronic permittivity": 3.79, "refractive index": 1.95, "birefringence": 0.0117}, "details": {"static permittivity": "a mean over directions, with 20.6 along a, 22.1 across it in the plane of a and b, and 22.5 normal to that of the calculated P2_1/c cell", "electronic permittivity": "a mean over directions, with 3.8 along a, 3.79 across it in the plane of a and b, and 3.78 normal to that of the calculated P2_1/c cell", "refractive index": "a mean over directions, with 1.95 along a, 1.95 across it in the plane of a and b, and 1.94 normal to that of the calculated P2_1/c cell"}, "vCPU_hours": 5.1, "longest_run": "Our DFT code, PBE0 DFPT Γ-point phonons with their ground state (20 atoms, 18 k-points): 16 min on 16 vCPUs (AMD EPYC)"}, {"method": "r²SCAN0", "program": "our DFT code", "structure_from": "r²SCAN0", "calculation": "the dielectric response", "qualified_as": {"refractive index": "of the electrons alone, at long wavelengths", "birefringence": "of the electrons alone, at long wavelengths; in size"}, "caution": "Some of these results are doubtful; see the notes after them.", "values": {"static permittivity": 20.1, "electronic permittivity": 3.65, "refractive index": 1.91, "birefringence": 0.0105}, "details": {"static permittivity": "a mean over directions, with 19.1 along a, 20.7 across it in the plane of a and b, and 20.7 normal to that of the calculated P2_1/c cell", "electronic permittivity": "a mean over directions, with 3.66 along a, 3.65 across it in the plane of a and b, and 3.64 normal to that of the calculated P2_1/c cell"}, "vCPU_hours": 4.9, "longest_run": "Our DFT code, r²SCAN0 DFPT Γ-point phonons with their ground state (20 atoms, 18 k-points): 15 min on 16 vCPUs (AMD EPYC)"}, {"method": "r²SCANh", "program": "our DFT code", "structure_from": "r²SCANh", "calculation": "the dielectric response", "qualified_as": {"refractive index": "of the electrons alone, at long wavelengths", "birefringence": "of the electrons alone, at long wavelengths; in size"}, "caution": "Some of these results are doubtful; see the notes after them.", "values": {"static permittivity": 20.8, "electronic permittivity": 3.84, "refractive index": 1.96, "birefringence": 0.0129}, "details": {"static permittivity": "a mean over directions, with 19.8 along a, 21.2 across it in the plane of a and b, and 21.4 normal to that of the calculated P2_1/c cell", "electronic permittivity": "a mean over directions, with 3.85 along a, 3.83 across it in the plane of a and b, and 3.83 normal to that of the calculated P2_1/c cell"}, "vCPU_hours": 4.5, "longest_run": "Our DFT code, r²SCANh DFPT Γ-point phonons with their ground state (20 atoms, 18 k-points): 13 min on 16 vCPUs (AMD EPYC)"}]}, "notes_on_the_results": {"notes_on_several_methods": [{"methods": ["B3LYP", "HSE06", "HSE06+D3", "HSEsol", "PBE0", "r²SCAN0", "r²SCANh"], "note": "The field's k-mesh was a little too coarse. So the response is corrected by two thirds of the change that r²SCAN shows from that mesh to a converged one, since HSE06's electronic permittivity changed by about that share in our tests."}]}}